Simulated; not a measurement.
{"formula": "Ca2GaAl7", "space_group": "P4mm", "property": "electric field gradients and quadrupole couplings", "method": {"name": "r²SCAN", "program": "dft", "known_error": "In our tests on 74 crystals, 83 quadrupole couplings of various elements lay typically 10% from the measured ones, and within 25% four times in five, though small ones can be far off."}, "notes": ["The gradients are for atoms at rest. Vzz is the tensor's principal value of largest size. A coupling is the size of eQVzz/h, for the isotope's tabulated quadrupole moment Q (Stone, IAEA, INDC(NDS)-0833, 2021). A site's number counts its element's sites in the structure's order."], "caution": "Some of these results are doubtful; see the notes after them.", "structure": {"cell": {"a": 4.312, "c": 11.108}, "sites": [["Ca", "1a", 0, 0, 0], ["Ca", "1b", 0.5, 0.5, 0.5009], ["Ga", "1a", 0, 0, 0.612], ["Al", "1a", 0, 0, 0.3884], ["Al", "1b", 0.5, 0.5, 0.1127], ["Al", "1b", 0.5, 0.5, 0.8831], ["Al", "2c", 0.5, 0, 0.2505], ["Al", "2c", 0.5, 0, 0.7453]], "relaxed_in": "r²SCAN", "starting_structure": "a guess, made by putting other elements into another crystal's structure, and relaxing or resizing it with learned potentials"}, "values": {"sites": {"Ca1": {"Vzz_1e21_V_per_m2": 0.83, "asymmetry": 0.0, "isotope": "43Ca", "quadrupole_coupling_size_MHz": 0.821, "highest_NQR_line_MHz": 0.176}, "Ca2": {"Vzz_1e21_V_per_m2": 0.74, "asymmetry": 0.0, "isotope": "43Ca", "quadrupole_coupling_size_MHz": 0.732, "highest_NQR_line_MHz": 0.157}, "Ga": {"Vzz_1e21_V_per_m2": -1.45, "asymmetry": 0.0, "isotope": "69Ga", "quadrupole_coupling_size_MHz": 5.99, "highest_NQR_line_MHz": 2.99}, "Al1": {"Vzz_1e21_V_per_m2": -0.6, "asymmetry": 0.0, "Vzz_axis": "along c (towards a neighbouring Ga)", "isotope": "27Al", "quadrupole_coupling_size_MHz": 2.14, "highest_NQR_line_MHz": 0.641}, "Al2": {"Vzz_1e21_V_per_m2": -0.77, "asymmetry": 0.0, "Vzz_axis": "along c (towards a neighbouring Al)", "isotope": "27Al", "quadrupole_coupling_size_MHz": 2.73, "highest_NQR_line_MHz": 0.819}, "Al3": {"Vzz_1e21_V_per_m2": -0.74, "asymmetry": 0.0, "Vzz_axis": "along c (towards a neighbouring Al)", "isotope": "27Al", "quadrupole_coupling_size_MHz": 2.61, "highest_NQR_line_MHz": 0.784}, "Al4": {"Vzz_1e21_V_per_m2": -1.45, "asymmetry": 0.04, "Vzz_axis": "along c", "isotope": "27Al", "quadrupole_coupling_size_MHz": 5.13, "highest_NQR_line_MHz": 1.54}, "Al5": {"Vzz_1e21_V_per_m2": -1.33, "asymmetry": 0.42, "Vzz_axis": "along c", "isotope": "27Al", "quadrupole_coupling_size_MHz": 4.71, "highest_NQR_line_MHz": 1.37}}}, "ground_state": {"method": "r²SCAN", "program": "dft", "energy_above_hull_meV_per_atom": 0, "magnetic_order": "none"}, "notes_on_the_results": {"notes": ["By Löwdin's projections, Al2's p orbital along the axis of Vzz holds 0.80 electrons, and the two across it 0.80 each on average; Al4's p orbital along the axis of Vzz holds 0.83 electrons, and the two across it 0.67 each on average; Al5's p orbital along the axis of Vzz holds 0.79 electrons, and the two across it 0.65 each on average. These counts move charge from anions to cations, so they compare only between sites with like neighbours, and to about 0.03 electron. In our tests an imbalance of under 0.2 electron followed the gradient poorly.", "At Ca1, Ca2 and Ga, a coarser mesh of k-points may change the gradient by up to a quarter, or by 0.04 × 10²¹ V/m² where it is small."]}, "run_times": {"this_property": ["r²SCAN single point with electric field gradients, 2 runs (10 atoms): 8 s (968 k-points) and 12 s (1,960 k-points) on 16 vCPUs (AMD EPYC).", "r²SCAN single point (10 atoms, 432 k-points): 17 s on 4 vCPUs (AMD EPYC).", "Together these used 6.5 vCPU-minutes."]}}